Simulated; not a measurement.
{"material": "amorphous SiO₂/largely crystalline HfO₂ with an oxide layer of 75% Gd and 25% Be", "family": "dipole layers between amorphous silica and largely crystalline hafnia", "design": {"dopant": "Be", "codopant": "Gd", "share": 75}, "added_cations_1e14_per_cm2": {"Be": 1.81, "Gd": 5.44}, "method": "Learned potentials made this structure. NEP89 quenched the two films, and PET-MAD relaxed them, and then, with every mass set to 25 u, melted the middle of the stack at 5000 K, held it at 3200 K for 4.5 ps, cooled it to 1400 K in 9 ps and then to 100 K, and relaxed it. r²SCAN in VASP at 420 eV (PAW, Γ point, dipole correction) then relaxed it for up to 12 steps, towards 0.12 eV/Å. Atoms tagged 0 stayed where the potentials put them, and those tagged 2 moved as one body. A threshold shift is the vacuum step of a blank, which is the same stack with a layer of HfO₂, less this stack's. The learned potential is poor for open 4f shells, so it melted Y in place of Gd, and only the DFT relaxation tells the two apart. There Gd is trivalent, with its 4f electrons held in the core, so their levels are left out of the gap. Our DFT code has no PAW file of Eu, Gd or Yb with 4f in the core, so VASP calculated these cells. The undoped ones are our DFT code's.", "check_against_measurements": "This method missed its check: for six elements, differences between mean shifts were 0.32 V off, where 0.25 was allowed and predicting no change gives 0.44. That supports a large change's direction, and not its size. The other quantities are unchecked. No measured shift was compared for Be. Measured with Gd alone, in other stacks: about −0.35 V from a cap of unknown dose, though +0.11 V without the gate's silicon overlayer (Caraveo-Frescas et al., Applied Physics Letters, 2012).", "limits": "There is no silicon channel, gate metal or fixed charge, and the layer was put at the interface by hand. The potentials have no explicit long-range electrostatics. PET-MAD's energies favour large dipoles more than r²SCAN's do, so it probably exaggerates differences between layers. The slab's free faces can set its gap. The melt's height is fixed by an assumed volume for each oxide, which the added thickness mostly repeats.", "note": "This is one small glass. Its step scatters from glass to glass by 0.6 to 1.2 V, depending on the layer, so only the mean of many is a prediction. A state's shares are of its weight inside VASP's PAW spheres, and another division would give other shares.", "zero_of_the_shifts": "The blank only adds HfO₂ to HfO₂, which should shift nothing, yet its vacuum step lies 0.26 ± 0.05 V from that of the stack with no layer, for an unknown cause. So the zero of these shifts is unsure by about that much, and those from the blank were mostly more negative than the measured ones.", "threshold_shift_of_all_cells_V": {"mean": -0.339, "standard_error": 0.062, "cells": 125, "mean_from_the_stack_with_no_layer": -0.072}, "r2SCAN": {"vacuum_step_hafnia_less_silica_eV": -1.321, "slab_gap_eV": 3.834, "highest_filled_state_shares": {"O": 0.91, "Si": 0.0, "Hf": 0.01, "Gd": 0.07, "Be": 0.0}, "lowest_empty_state_shares": {"O": 0.14, "Si": 0.0, "Hf": 0.86, "Gd": 0.0, "Be": 0.0}, "threshold_shift_V": -0.503, "largest_force_left_eV_per_angstrom": 0.942, "dopants": {"Be": {"effective_coordination_number": 2.97, "oxygen_bond_angstrom": 1.55, "share_of_its_oxygens_on_Si": 0.2, "share_of_its_oxygens_on_Hf": 0.6}, "Gd": {"effective_coordination_number": 5.13, "oxygen_bond_angstrom": 2.291, "share_of_its_oxygens_on_Si": 0.4, "share_of_its_oxygens_on_Hf": 0.56}}, "Si_O_Si_bridges": 43, "oxygens_on_one_Si": 10, "O_O_bonds": 0}, "structure_from_the_learned_potentials": {"cell_angstrom": [10.5, 10.5, 29.0], "elements": "O Si O O O O O O Si Si O O O Si O O O Si O O Si O O O Si Si O Si Si Si Si O O O O O O Si Si O Si O Si O O O O O Si Si O O O Si O O O Si O O Si O Si O O Si Si O O O O O Hf O O O Hf O O O O O O O O O Hf O Hf O O O O O O O Hf O O O O O Hf O Hf O O O Hf O Hf Hf Hf O O O Hf O Hf Hf O O O Hf Hf O Hf O Hf O O Hf O O O Hf O Hf Hf Hf O Hf O O Gd O O O Gd O O Gd O Be Be O O O Gd Gd O O Gd", "tags": "1100001100011111010100011011000110001000100101011100010010010101011010002121112222112222121221221112211112122222121211112112212221221111121221111111111111111111111", "positions_angstrom": [[9.732, 4.037, 12.258], [0.736, 1.208, 9.441], [7.84, 9.416, 5.813], [8.157, 5.403, 7.603], [1.144, 0.239, 6.06], [3.814, 4.537, 5.801], [5.883, 9.008, 10.773], [6.699, 0.886, 9.863], [5.002, 1.686, 6.336], [2.759, 5.348, 6.763], [5.724, 2.92, 5.59], [3.356, 2.266, 14.677], [4.196, 0.193, 9.767], [3.072, 0.04, 10.97], [7.147, 4.687, 11.618], [3.359, 9.01, 11.485], [7.448, 3.324, 9.111], [8.729, 5.084, 11.509], [1.737, 1.59, 8.182], [3.186, 1.057, 12.234], [8.158, 5.497, 5.975], [0.932, 2.723, 5.862], [3.029, 6.828, 6.182], [9.19, 5.066, 9.947], [10.045, 7.87, 11.832], [9.995, 9.21, 8.866], [9.798, 8.552, 10.336], [0.694, 3.411, 11.721], [6.322, 9.556, 6.379], [4.019, 7.942, 6.798], [8.679, 4.283, 8.653], [5.109, 5.706, 10.201], [1.032, 7.294, 11.932], [1.177, 5.092, 6.662], [6.14, 9.698, 7.997], [0.122, 8.522, 5.817], [1.556, 0.325, 14.334], [4.744, 5.787, 8.66], [5.435, 4.437, 6.044], [9.903, 0.354, 8.915], [4.879, 8.682, 12.072], [5.652, 0.36, 5.719], [0.051, 3.935, 6.44], [1.168, 4.696, 17.648], [9.838, 3.474, 7.835], [5.306, 3.109, 10.329], [8.956, 8.503, 7.853], [1.599, 0.17, 10.347], [2.345, 1.516, 13.608], [6.213, 2.304, 9.253], [4.578, 7.365, 8.234], [5.369, 8.294, 5.966], [9.338, 4.465, 5.486], [5.365, 9.579, 14.92], [8.583, 6.984, 5.575], [2.973, 9.179, 6.707], [0.356, 2.448, 10.41], [1.333, 9.26, 6.664], [5.412, 1.902, 7.881], [4.525, 4.511, 12.381], [9.041, 8.372, 6.231], [4.756, 7.188, 12.567], [1.845, 1.586, 6.563], [5.984, 0.41, 15.518], [5.596, 4.886, 7.607], [5.596, 4.452, 11.207], [5.73, 10.11, 9.564], [3.397, 1.702, 6.153], [9.589, 8.77, 13.093], [3.217, 5.222, 8.346], [0.969, 8.95, 8.221], [6.674, 5.241, 5.346], [6.543, 7.707, 23.228], [6.396, 8.261, 15.025], [10.499, 5.969, 23.601], [9.629, 7.702, 18.083], [8.539, 9.449, 18.078], [9.113, 6.15, 16.026], [2.441, 9.465, 23.649], [5.246, 9.456, 23.598], [2.76, 4.21, 21.825], [0.04, 4.221, 21.638], [4.466, 9.44, 19.726], [7.11, 0.35, 18.574], [2.442, 5.959, 23.642], [8.015, 0.711, 21.837], [6.541, 0.708, 23.225], [7.687, 9.461, 23.654], [0.103, 4.249, 19.475], [0.046, 0.712, 21.641], [8.934, 6.592, 12.079], [10.491, 2.472, 23.592], [2.765, 0.71, 21.833], [1.666, 9.524, 19.701], [5.296, 7.702, 21.64], [8.018, 7.715, 21.844], [3.065, 9.413, 17.993], [9.524, 9.479, 19.962], [1.376, 2.518, 19.269], [5.289, 4.207, 21.632], [2.435, 2.464, 23.643], [1.721, 0.317, 17.506], [5.408, 0.902, 19.544], [6.586, 5.955, 16.793], [8.131, 2.227, 18.192], [0.048, 7.726, 21.649], [4.384, 0.802, 17.753], [8.012, 4.216, 21.831], [3.88, 5.959, 22.115], [7.682, 2.461, 23.643], [9.13, 5.965, 22.128], [1.292, 4.213, 23.221], [2.704, 5.873, 18.298], [5.295, 0.703, 21.637], [3.924, 5.67, 15.453], [5.244, 5.952, 23.593], [5.555, 7.438, 19.568], [1.864, 7.732, 17.936], [8.213, 6.175, 17.964], [5.122, 7.002, 16.099], [5.24, 2.46, 23.59], [8.976, 9.474, 16.126], [3.942, 4.239, 18.0], [1.298, 7.715, 23.231], [1.292, 0.714, 23.226], [4.096, 5.932, 20.012], [3.881, 9.46, 22.12], [7.687, 5.958, 23.652], [9.125, 2.465, 22.118], [7.091, 8.067, 18.468], [10.497, 9.473, 23.612], [3.876, 2.461, 22.114], [4.132, 2.419, 20.031], [6.638, 2.644, 19.586], [1.198, 2.565, 13.022], [0.499, 0.736, 19.535], [0.917, 2.579, 16.046], [6.538, 4.209, 23.22], [0.446, 7.764, 19.571], [9.134, 9.465, 22.132], [2.766, 7.712, 21.836], [5.281, 4.138, 19.513], [1.448, 5.932, 19.853], [9.004, 4.186, 18.023], [0.048, 0.632, 15.789], [9.4, 2.466, 19.977], [5.132, 9.715, 13.32], [1.743, 4.544, 11.36], [2.872, 6.3, 11.709], [9.649, 0.762, 18.027], [4.331, 7.372, 17.956], [4.776, 3.905, 14.415], [6.791, 3.532, 14.555], [5.58, 1.172, 16.737], [7.243, 2.675, 15.65], [4.171, 9.008, 15.949], [6.625, 5.697, 19.435], [6.385, 2.469, 16.993], [2.573, 2.495, 17.323], [8.573, 7.86, 14.709], [9.389, 5.963, 19.945], [8.719, 2.314, 16.104], [9.993, 4.128, 15.946]]}, "structure_after_r2SCAN": {"cell_angstrom": [10.5, 10.5, 29.0], "elements": "O Si O O O O O O Si Si O O O Si O O O Si O O Si O O O Si Si O Si Si Si Si O O O O O O Si Si O Si O Si O O O O O Si Si O O O Si O O O Si O O Si O Si O O Si Si O O O O O Hf O O O Hf O O O O O O O O O Hf O Hf O O O O O O O Hf O O O O O Hf O Hf O O O Hf O Hf Hf Hf O O O Hf O Hf Hf O O O Hf Hf O Hf O Hf O O Hf O O O Hf O Hf Hf Hf O Hf O O Gd O O O Gd O O Gd O Be Be O O O Gd Gd O O Gd", "tags": "1100001100011111010100011011000110001000100101011100010010010101011010002121112222112222121221221112211112122222121211112112212221221111121221111111111111111111111", "positions_angstrom": [[9.796, 4.053, 12.21], [0.732, 1.186, 9.402], [7.84, 9.416, 5.813], [8.157, 5.403, 7.603], [1.144, 0.239, 6.06], [3.814, 4.537, 5.801], [5.904, 8.876, 10.582], [6.663, 0.878, 9.884], [5.002, 1.686, 6.336], [2.759, 5.348, 6.763], [5.724, 2.92, 5.59], [3.464, 2.332, 14.315], [4.178, 0.105, 9.605], [3.079, 0.002, 10.812], [7.225, 4.766, 11.538], [3.372, 8.979, 11.377], [7.448, 3.324, 9.111], [8.796, 5.121, 11.439], [1.737, 1.59, 8.182], [3.285, 1.197, 11.872], [8.158, 5.497, 5.975], [0.932, 2.723, 5.862], [3.029, 6.828, 6.182], [9.288, 5.074, 9.906], [10.214, 7.916, 11.783], [9.995, 9.21, 8.866], [9.856, 8.552, 10.326], [0.737, 3.378, 11.58], [6.322, 9.556, 6.379], [4.019, 7.942, 6.798], [8.679, 4.283, 8.653], [5.088, 5.681, 10.225], [1.139, 7.217, 11.864], [1.177, 5.092, 6.662], [6.14, 9.698, 7.997], [0.122, 8.522, 5.817], [1.908, 0.159, 13.855], [4.744, 5.787, 8.66], [5.435, 4.437, 6.044], [9.903, 0.354, 8.915], [4.919, 8.74, 11.879], [5.652, 0.36, 5.719], [0.051, 3.935, 6.44], [1.51, 4.168, 16.864], [9.838, 3.474, 7.835], [5.33, 3.116, 10.357], [8.956, 8.503, 7.853], [1.561, 0.123, 10.307], [2.488, 1.502, 13.275], [6.206, 2.301, 9.258], [4.578, 7.365, 8.234], [5.369, 8.294, 5.966], [9.338, 4.465, 5.486], [5.517, 9.758, 14.402], [8.583, 6.984, 5.575], [2.973, 9.179, 6.707], [0.318, 2.466, 10.299], [1.333, 9.26, 6.664], [5.412, 1.902, 7.881], [4.739, 4.559, 12.519], [9.041, 8.372, 6.231], [4.884, 7.348, 12.665], [1.845, 1.586, 6.563], [6.052, 0.682, 14.917], [5.596, 4.886, 7.607], [5.658, 4.45, 11.227], [5.731, 10.093, 9.5], [3.397, 1.702, 6.153], [9.846, 8.813, 13.058], [3.217, 5.222, 8.346], [0.969, 8.95, 8.221], [6.674, 5.241, 5.346], [6.848, 7.216, 22.401], [6.551, 8.521, 14.505], [10.804, 5.477, 22.775], [9.866, 7.214, 17.348], [8.712, 8.979, 17.493], [9.2, 5.6, 15.337], [2.746, 8.974, 22.822], [5.551, 8.965, 22.771], [3.065, 3.718, 20.998], [0.345, 3.729, 20.811], [4.709, 8.972, 19.031], [7.249, -0.1, 17.725], [2.747, 5.468, 22.816], [8.321, 0.219, 21.01], [6.847, 0.216, 22.398], [7.993, 8.97, 22.828], [0.407, 3.795, 18.616], [0.352, 0.22, 20.814], [9.046, 6.629, 12.003], [10.797, 1.981, 22.765], [3.07, 0.218, 21.007], [1.932, 9.045, 18.996], [5.602, 7.21, 20.813], [8.323, 7.223, 21.017], [3.256, 9.039, 17.364], [9.808, 8.986, 19.224], [1.591, 2.062, 18.567], [5.594, 3.715, 20.805], [2.741, 1.972, 22.817], [1.861, -0.124, 16.861], [5.658, 0.43, 18.822], [6.626, 5.991, 15.531], [8.382, 1.77, 17.56], [0.353, 7.234, 20.822], [4.517, 0.436, 17.132], [8.317, 3.724, 21.005], [4.185, 5.467, 21.288], [7.988, 1.97, 22.816], [9.435, 5.473, 21.301], [1.597, 3.722, 22.394], [2.96, 5.466, 17.258], [5.6, 0.212, 20.81], [3.706, 5.708, 14.992], [5.55, 5.461, 22.767], [5.727, 6.93, 18.73], [2.108, 7.352, 17.124], [8.5, 5.692, 17.233], [5.069, 7.094, 15.144], [5.546, 1.968, 22.764], [9.07, 8.933, 15.609], [4.225, 3.822, 16.977], [1.603, 7.223, 22.405], [1.598, 0.222, 22.399], [4.372, 5.402, 19.102], [4.186, 8.969, 21.293], [7.993, 5.466, 22.826], [9.43, 1.974, 21.291], [7.388, 7.527, 17.888], [10.803, 8.981, 22.786], [4.181, 1.969, 21.287], [4.386, 1.979, 19.218], [6.923, 2.096, 18.991], [1.164, 2.446, 12.833], [0.742, 0.268, 18.746], [0.684, 2.112, 15.432], [6.843, 3.717, 22.393], [0.753, 7.283, 18.759], [9.439, 8.973, 21.305], [3.071, 7.221, 21.01], [5.538, 3.573, 18.565], [1.695, 5.487, 18.936], [9.203, 3.672, 17.217], [0.045, 0.058, 15.002], [9.657, 1.988, 19.188], [5.248, 9.969, 12.838], [1.827, 4.482, 11.305], [2.958, 6.142, 12.017], [9.819, 0.249, 17.345], [4.582, 7.215, 17.126], [5.198, 3.845, 14.62], [7.166, 3.178, 14.117], [5.611, 1.104, 16.307], [7.25, 1.91, 14.959], [4.286, 9.079, 15.282], [6.779, 5.139, 18.29], [6.411, 2.4, 16.608], [2.561, 2.105, 16.47], [8.442, 7.413, 14.244], [9.606, 5.433, 19.112], [8.631, 1.518, 15.467], [9.619, 3.476, 14.802]]}, "run_times": ["melt and quench of 2 cells with the learned potential PET-MAD, 64 runs (163 atoms): 2,070 to 7,181 s each on 4 vCPUs (AMD EPYC, Intel Xeon).", "r²SCAN relaxation in VASP, 127 runs (163 atoms): 736 to 7,932 s each on 16 vCPUs (AMD EPYC, Intel Xeon).", "HSE06 single point in VASP, 4 runs (163 atoms): 1,262 to 3,246 s each on 16 vCPUs (AMD EPYC)."]}